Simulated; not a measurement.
{"fragment": "Ir(CO)2", "formula": "IrC2O2", "face": "Ir(111)", "about": "Part of a network of reactions for the thermal atomic layer deposition of Ir on itself. The slab was cut from the crystal at rev-vdW-DF2's lattice (a = 3.859 Å), and is 11.1 Å thick, with its lowest 67% of atoms held. In rev-vdW-DF2's tests of this slab with Cl, CO and an adatom, a finer k-mesh than the energies' moved an energy of adsorption by up to 0.02 eV (1.0%), a wider cell (where the site was the same) by 0.05 eV (2.3%), and more held layers by 0.06 eV (2.9%), where the percentages are of those energies' mean size.", "method": "Plane-wave PAW DFT. rev-vdW-DF2 made the structures and vibrations, from starts that learned potentials proposed, and r²SCAN+rVV10, optB88-vdW and RPBE are single points on those structures. optB88-vdW is close kin to rev-vdW-DF2, so their agreement shows little, and RPBE has no dispersion, so it binds large fragments too weakly. A star marks what is adsorbed. Each fragment is alone in its cell on a clean face, where a film that grows is crowded and rough. Energies are electronic, with no zero-point energy unless they say so. The slab is Ir96, with its lowest 64 atoms held, in a cell of 1.03 nm² by 27.5 Å, with a dipole correction. Its k-mesh is 2×2 shifted for structures and 3×3 shifted for energies, which are extrapolated from a Gaussian smearing of 0.2 eV. Each energy had a search for lower electronic states. rev-vdW-DF2's also tested for a magnet, and the other methods have spin only where it found one. Free molecules and solids were relaxed in rev-vdW-DF2 too, in cells and meshes of their own, and each method has one cutoff for them and the slab. Atoms count as bonded within 1.22 times the sum of their covalent radii plus 0.1 Å, and hollows of different stacking aren't told apart. Wavenumbers are with the slab held still, so by the reduced mass the stretch of a bond to one of its atoms is too low, by up to about half where that atom is much the lighter.", "search": "The learned potential PET-MAD relaxed 112 starts, which were made by docking it at random sites. It then tried 96 changes to the lowest. Another learned potential relaxed 144 more starts. DFT relaxed 5 of the proposed structures.", "known_errors": ["Against 9 binding energies of H, O and small molecules on Ru, Rh and Ir, derived from measurements, the mean absolute error was 0.33 eV (29% of the mean size) in rev-vdW-DF2, 0.49 (43%) in r²SCAN+rVV10, 0.33 (29%) in optB88-vdW and 0.29 (25%) in RPBE. In rev-vdW-DF2, all of them were too strong. RPBE's error is mostly that of NH₃ and two alkanes, which it binds too weakly or not at all. In rev-vdW-DF2, 7 differences between them of over 0.2 eV (0.61 on average) were 25% off, and 100% had the right sign. So rev-vdW-DF2 missed our pass mark (0.2 eV and 25%, with differences under 50% off and 85% right in sign). Trends between faces are barely tested. No measured case had a halogen, a precursor or a large ligand, or was on Mo or a compound.", "In all 26 whole reactions that were checked against tabulated enthalpies (of metal halides, carbonyls and RuO₄), all four methods put the way from the gaseous precursor to the film too far uphill, by a mean 1.6 to 1.9 eV a molecule (47% to 57% of the mean size). Their spread doesn't show this error, and how it's shared among the steps is unknown.", "A random 75 early fragments were searched again, about three times as hard and from another seed. In rev-vdW-DF2 that found a state over 0.1 eV lower (3% of a mean formation energy) in 6 of them, by at most 0.8 eV. The larger ones among them had had about 50 to 65 starts on PET-MAD, where later ones have 112."], "first_starts_that_became_something_else_on_PET-MAD": {"Ir(CO)* + CO*": 3}, "formation_energy_eV": {"reaction": "Ir(solid) + 2 CH4(g) + 2 H2O(g) → Ir(CO)2* + 6 H2(g)", "rev-vdW-DF2": 2.91, "r²SCAN+rVV10": 3.25, "optB88-vdW": 2.64, "RPBE": 3.26, "range": "0.62 eV, 21% of their mean size (0.61 eV without RPBE)", "signs": "agree"}, "in_rev-vdW-DF2": {"bonded": "Ir to 3 Ir", "bonds_to_the_slab_Å": {"Ir1–Ir(s)": [2.63, 2.63, 2.64]}, "own_bonds_Å": {"Ir1–C2": 1.88, "C2–O3": 1.15, "Ir1–C4": 1.87, "C4–O5": 1.15}, "bader_charge_e": 0.11, "bader_charges_e": {"Ir1": 0.37, "C2": 0.96, "O3": -1.09, "C4": 0.96, "O5": -1.09}, "work_function_eV": {"clean": 5.75, "with_it": 5.78}, "d_band_centre_of_the_bonded_atoms_when_clean_eV": -2.13, "largest_move_of_a_slab_atom_Å": 0.06, "wavenumbers_cm-1": "34 41 46 63 78 83 139 410 417 454 482 488 522 1977 2027", "poses_and_their_eV_above_it_on_the_structures_mesh": [["Ir to 3 Ir", 0.0], ["Ir to 3 Ir; C to 1 Ir", 0.06]], "structure_Å": "Ir1 0.00 0.00 2.15; C2 1.39 -0.51 3.30; O3 2.25 -0.85 3.98; C4 -1.39 -0.54 3.28; O5 -2.26 -0.89 3.96; Ir(s) 0.00 -1.60 0.04; Ir(s) -1.38 0.80 0.05; Ir(s) 1.38 0.80 0.05"}, "run_times": ["a search for a fragment's poses with the learned potential PET-MAD (101 atoms): 782 s on 16 vCPUs (AMD EPYC).", "relaxations with a learned potential, and not DFT (101 atoms): 31 s on one shared H100.", "rev-vdW-DF2 relaxation of a slab, 6 runs (96 to 101 atoms): 58 to 382 s each on 16 vCPUs (AMD EPYC, Intel Xeon).", "rev-vdW-DF2 single point on a slab, with a search for lower electronic states, 3 runs (96 to 101 atoms): 30 to 796 s each on 16 vCPUs (AMD EPYC).", "r²SCAN+rVV10 single point on a slab, with a search for lower electronic states, 2 runs (96 to 101 atoms): 206 to 306 s each on 16 vCPUs (AMD EPYC).", "optB88-vdW single point on a slab, with a search for lower electronic states, 2 runs (96 to 101 atoms): 52 to 113 s each on 16 vCPUs (AMD EPYC).", "RPBE single point on a slab, with a search for lower electronic states, 2 runs (96 to 101 atoms): 39 to 82 s each on 16 vCPUs (AMD EPYC).", "rev-vdW-DF2 force constants of an adsorbate by finite differences in the DFT code (101 atoms): 1,198 s on 16 vCPUs (AMD EPYC)."]}